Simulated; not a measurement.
{"formula": "Sr3SnSe4", "space_group": "Pmm2", "property": "Mössbauer parameters", "of": {"nucleus": "119Sn"}, "method": {"name": "r²SCAN+rVV10", "program": "dft", "known_error": "In our tests its isomer shifts missed 27 measured ones by 0.12 mm/s on average, and its splittings were typically a quarter off, and too large for tin(II)."}, "notes": ["The parameters are for atoms at rest. Velocities are for the γ ray of 23.87 keV. The splitting has the sign of eQVzz, for the excited level's tabulated quadrupole moment Q of −132 mb (Stone, IAEA, INDC(NDS)-0833, 2021).", "The isomer shift is against CaSnO₃ or SnO₂, from the density at the nucleus by a straight line that is fitted to the measured shifts of 27 sites. How well it ranks similar crystals hasn't been tested.", "Spin–orbit coupling is left out, which can move the gradients at and beside Sn. In our tests it moved some heavy elements' by next to nothing, and Bi's in Bi₂Se₃ by over half."], "caution": "The crystal's structure or ground state is in some doubt; see the notes after the results.", "values": {"sites": {"Sn": {"isomer_shift_mm_per_s": 3.71, "quadrupole_splitting_mm_per_s": -0.49, "Vzz_1e21_V_per_m2": 5.84, "asymmetry": 0.35, "Vzz_axis": "along b (towards a neighbouring Se)"}}}, "structure": {"cell": {"a": 4.365, "b": 12.399, "c": 4.412}, "sites": [["Sr", "1a", 0, 0, 0], ["Sr", "2h", 0.5, 0.2528, 0.4968], ["Sn", "1b", 0, 0.5, 0.014], ["Se", "1c", 0.5, 0, 0.4998], ["Se", "1d", 0.5, 0.5, 0.4311], ["Se", "2g", 0, 0.2526, 0.9985]], "relaxed_in": "r²SCAN+rVV10", "starting_structure": "a calculated one from the Open Quantum Materials Database"}, "ground_state": {"method": "r²SCAN+rVV10", "program": "dft", "energy_above_hull_meV_per_atom": 20, "magnetic_order": "none"}, "notes_on_the_results": {"notes": ["By Löwdin's projections, Sn's valence shell holds 1.86 s and 1.68 p electrons, of which the p orbital along the axis of Vzz holds 0.53 electrons, and the two across it 0.58 each on average. These counts move charge from anions to cations, so they compare only between sites with like neighbours, and to about 0.03 electron. In our tests an imbalance of under 0.2 electron followed the gradient poorly. In a few test crystals an s electron was worth about +3.6 mm/s of shift, and a p electron −0.4.", "The remaining notes are on the crystal's structure and ground state.", "At its size, the gap in r²SCAN+rVV10 is typically 20 to 40% too narrow, by our tests, and can be under half the real one."]}, "run_times": {"this_property": ["r²SCAN+rVV10 single point with electric field gradients (8 atoms, 144 k-points): 23 s on 4 vCPUs (AMD EPYC).", "r²SCAN+rVV10 single point (8 atoms, 144 k-points): 35 s on 4 vCPUs (AMD EPYC).", "Together these used 3.9 vCPU-minutes."]}}